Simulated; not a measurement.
{"formula": "Ba3Y2WO9", "space_group": "Immm", "property": "spin–orbit splittings at the band edges", "method": {"name": "r²SCAN with spin–orbit coupling", "program": "dft", "known_error": "In our tests on 11 semiconductors with no atom heavier than tellurium, r²SCAN's split-off energies were typically 5% under the measured ones (in Carrier and Wei, arXiv:cond-mat/0403409), while its gaps are usually too narrow, and its spin splittings have had only one test against measurement (Sakano et al., arXiv:1205.3005)."}, "notes": ["The bands, and so the gap, were made self-consistent with spin–orbit coupling, with no atom moved.", "The crystal has an inversion, which with time reversal keeps every level twofold, so no band's spins are split.", "Coordinates of k are in the reciprocal axes of the conventional cell.", "The remaining notes are on the crystal's structure and ground state.", "The gap in r²SCAN is typically 20 to 30% too narrow, by our tests."], "values": {"r²SCAN_gap_without_the_coupling_eV": 2.42, "r²SCAN_gap_with_the_coupling_eV": 2.38, "valence_top_at": "near k = (0.33, 0, 1)", "conduction_bottom_at": "Γ", "valence_spin_splitting_meV": 0, "valence_spin_splitting_coefficient_α_eV_Å": 0, "conduction_spin_splitting_meV": 0, "conduction_spin_splitting_coefficient_α_eV_Å": 0}, "structure": {"cell": {"a": 6.032, "b": 8.546, "c": 18.089}, "sites": [["Ba", "4g", 0, 0.2364, 0], ["Ba", "8l", 0, 0.2596, 0.3387], ["Y", "2b", 0, 0.5, 0.5], ["Y", "2c", 0.5, 0.5, 0], ["Y", "4i", 0, 0, 0.172], ["W", "4j", 0.5, 0, 0.3348], ["O", "4h", 0, 0.2464, 0.5], ["O", "8l", 0, 0.2731, 0.1695], ["O", "8m", 0.2497, 0, 0.0897], ["O", "8m", 0.2705, 0, 0.2608], ["O", "8m", 0.2749, 0, 0.4106]], "relaxed_in": "r²SCAN", "starting_structure": "a calculated one from the Materials Project"}, "ground_state": {"method": "r²SCAN", "program": "dft", "energy_above_hull_meV_per_atom": 13, "magnetic_order": "none"}, "notes_on_the_results": {"notes": ["Without the coupling, neither edge is a threefold level that lies clear of the other bands, so no split-off energy is given.", "The remaining notes are on the crystal's structure and ground state.", "The crystal lies 13 meV per atom above another structure of this formula, one built by analogy with a form of Ba₃Lu₂MoO₉, in space group P-3m1."]}, "run_times": {"this_property": ["r²SCAN+SOC single point with band energies (30 atoms, 24 k-points, with a search for the band edges over many further k-points): 40 s on 16 vCPUs (AMD EPYC)."]}}